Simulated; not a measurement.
{"formula": "SrV3O7", "space_group": "Pnma", "property": "effective masses", "method": {"name": "r²SCAN+U without spin–orbit coupling or phonons, as the bare bands' conductivity masses, averaged over each edge's carriers at 300 K", "program": "The DFT code and BoltzTraP2 26.3.1"}, "notes": ["A carrier's mass is the harmonic mean over directions.", "The distance to the next band is the least at one k-point, among the states within 0.1 eV of the edge.", "The moments are held in their order, which a real crystal may have lost at 300 K. Another order, even of nearly the same energy, can halve or double a heavy mass.", "Values are capped at 50 mₑ. A heavier mass is only rough, and the interpolation's noise can make it far too light.", "These masses can depend strongly on the U, and with the same U two codes differed by a quarter in one of our tests. Real carriers in such a crystal may hop as small polarons, which are left out.", "Coordinates of k are in the reciprocal axes of the conventional cell.", "The remaining notes are on the crystal's structure and ground state.", "r²SCAN+U can choose the wrong magnetic order, or give one to a crystal that really has none.", "A U can give moments to a compound with one d electron that really has none, as it does the metal SrVO₃, and VO₂, whose ions really pair."], "caution": "Some of these results are doubtful; see the notes after them.", "structure": {"cell": {"a": 10.918, "b": 10.471, "c": 5.28}, "sites": [["Sr", "4c", 0.0726, 0.25, 0.2207], ["V", "4c", 0.293, 0.25, 0.7261], ["V", "8d", 0.1897, 0.5177, 0.7312], ["O", "4c", 0.4417, 0.25, 0.7178], ["O", "8d", 0.0455, 0.5516, 0.7415], ["O", "8d", 0.2273, 0.1201, 0.4923], ["O", "8d", 0.2315, 0.1203, 0.9653]], "relaxed_in": "r²SCAN+U (U = 1 eV on V)", "starting_structure": "a calculated one from the Materials Project"}, "values": {"electron_mass_mₑ": 13, "electron_masses_by_direction_mₑ": {"along c": 5.7, "along b": 23, "along a": "over 50"}, "electron_density_of_states_mass_mₑ": 14, "effective_density_of_conduction_states_at_300_K_per_cm3": 1.3e+21, "conduction_bottom_at": "zone-boundary point k = (0, 0.5, 0.5)", "distance_to_the_next_conduction_band_of_its_spin_eV": 0.0, "hole_mass_mₑ": 10, "hole_masses_by_direction_mₑ": {"along c": 3.8, "along b": 44, "along a": "over 50"}, "hole_density_of_states_mass_mₑ": 13, "effective_density_of_valence_states_at_300_K_per_cm3": 1.1e+21, "valence_top_at": "zone-boundary point k = (0.5, 0, 0.5)", "distance_to_the_next_valence_band_of_its_spin_eV": 0.0}, "ground_state": {"method": "r²SCAN+U", "program": "dft", "energy_above_hull_meV_per_atom": 10, "magnetic_order": "antiferromagnetic"}, "notes_on_the_results": {"notes": ["Electrons, whose edge lies at the zone-boundary point k = (0, 0.5, 0.5): 5.72 mₑ along c, 22.6 along b and 97 along a, with a harmonic mean of 13.1. Their density-of-states mass, with all bands and valleys, is 14.2 mₑ. Two bands of one spin meet at the edge.", "Holes, whose edge lies at the zone-boundary point k = (0.5, 0, 0.5): 3.76 mₑ along c, 44.3 along b and 3800 along a, with a harmonic mean of 10.4. Their density-of-states mass, with all bands and valleys, is 12.7 mₑ. Two bands of one spin meet at the edge.", "HSE06 puts the conduction bottom at Γ, so the electrons' masses may differ from these.", "The gap of these bands, 2.24 eV, is well under HSE06's, 3.75, but HSE06 can overstate the gaps of such compounds, so either may be the nearer."], "on_the_method": {"known_error": "We have no test on magnets or on bands as narrow as its electrons' and holes', whose masses depend strongly on the functional and the U, and whose real carriers often hop as small polarons."}}, "run_times": {"this_property": ["r²SCAN+U single point with band energies, 8 runs (44 atoms, 72 k-points, spin-polarised): from 84 s (bands at 1 k-point) to 5.9 min (bands at 216 k-points) on 16 vCPUs, summing to 33 min.", "BoltzTraP2, band interpolation and Boltzmann transport (44 atoms, 40 bands, 259 irreducible k-points): 6 s on 4 vCPUs (AMD EPYC).", "Together these used 8.7 vCPU-hours."]}}